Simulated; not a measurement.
{"formula": "La3Ag4Al2", "space_group": "C2/m", "property": "orbital make-up of the electronic states", "method": {"name": "r²SCAN, with Löwdin's projections of the states", "program": "our DFT code", "known_error": "In our tests on 61 crystals, our DFT code and VASP agreed within 0.05 eV on a centre and 1 point on a share nine times in ten, but another choice of orbitals often changes a share by 10 to 60% of itself, and typically moves a centre by 0.1 eV, or by 0.3 for an early metal's d and 0.7 for a metal's p."}, "notes": ["Our DFT code projects the states on free atoms' orbitals, made orthogonal by Löwdin's method, and our own script averages over energy, so counts and shares are approximate.", "A shell's centre is the mean energy of the middle 80% of its filled states, over all its element's atoms, and its marks are the means around their 10% and 90% points. Its count includes its share of the bonds, so a formally empty shell has one too.", "Energies are from the Fermi level, and states are counted down to −12 eV, or −17 for La 5d and Al 3p. A shell may have gaps between its marks, so its centre is a mean and needn't be a level. Weight in a distant band can pull a mark far out, and the centre too.", "Densities of states are of both spins, and are converged to about 5%, except beside narrow peaks and in dips. Those at the Fermi level are averaged over about 0.1 eV, so beside a steep edge they take in its tail.", "The rest of the states lies in shells that aren't named, such as most elements' outer s, or in no orbital, as between the atoms. Most metals' empty p shells aren't projected on, so their neighbours' counts and shares take in part of that weight.", "The d shell of La is wide enough to take in part of the neighbours' states, so its weight in the filled states and at the Fermi level can be too high.", "The f shell of La is empty in the free atom, so its count is mixed in from other states, and its weight in the filled states and at the Fermi level depends much on the projection."], "values": {"filled_shells": {"La 5d": {"electrons_per_atom": 2.2, "centre_eV": -2.0, "lower_mark_eV": -5.6, "upper_mark_eV": -0.2}, "La 4f": {"electrons_per_atom": 0.2, "centre_eV": -1.51, "lower_mark_eV": -5.3, "upper_mark_eV": -0.1}, "Ag 4d": {"electrons_per_atom": 9.7, "centre_eV": -5.18, "lower_mark_eV": -5.8, "upper_mark_eV": -4.5}, "Al 3p": {"electrons_per_atom": 2.4, "centre_eV": -1.86, "lower_mark_eV": -5.0, "upper_mark_eV": -0.2}}, "states_at_the_fermi_level_per_eV_per_atom": 0.82, "mean_states_per_eV_per_atom_in_ranges_from_the_fermi_level": {"−1.5 to 0 eV": 0.58, "−0.3 to 0 eV": 0.7, "0 to 0.3 eV": 0.79, "0 to 1.5 eV": 0.75}, "shares_at_the_fermi_level_percent": {"La 5d": 45, "Al 3p": 30, "La 4f": 6, "Ag 4d": 4, "the rest": 16}, "states_at_the_fermi_level_per_eV_per_atom_of_its_element": {"La 5d": 1.1, "La 4f": 0.14, "Ag 4d": 0.071, "Al 3p": 1.1}}, "structure": {"cell": {"a": 11.262, "b": 4.725, "c": 9.038, "beta": 113.63}, "sites": [["La", "2a", 0, 0, 0], ["La", "4i", 0.3554, 0, 0.3186], ["Ag", "4i", 0.0936, 0, 0.4142], ["Ag", "4i", 0.2821, 0, 0.9354], ["Al", "4i", 0.3526, 0, 0.685]], "relaxed_in": "r²SCAN", "starting_structure": "a calculated one from the Alexandria database"}, "ground_state": {"method": "r²SCAN", "program": "our DFT code", "energy_above_hull_meV_per_atom": 40, "magnetic_order": "none"}, "notes_on_the_results": {"notes": ["Within 1.5 eV of the Fermi level the density of states, per eV and atom and averaged over about 0.1 eV, is highest (1.10) at +0.70 eV. It stays above half of that from −1.08 to +1.08 eV. Within 1.5 eV of the Fermi level it is lowest (0.30) at −1.40 eV."]}, "run_times": {"this_property": ["Our DFT code, r²SCAN single point with density of states (9 atoms, 9×9×9 k-mesh, 16×16×16 k-mesh for the density of states): 3.5 min on 16 vCPUs (Intel Xeon)."]}}